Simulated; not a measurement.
{"title": "SiHCl₃(g) → SiHCl₂* + Cl*, at neighbouring atoms of two dimers in one row (bare Ge and bare Ge) on otherwise H-covered Si(001)-2×1", "sort": "dissociative adsorption", "process": "epitaxy on Si from the vapour, or its doping, pretreatment or contamination", "equation": "SiHCl₃(g) → SiHCl₂* + Cl*", "surface": "H-covered Si(001)-2×1: rows of dimers, eight to a cell. Each dangling bond bears H, except at the reacting site. The site is neighbouring atoms of two dimers in one row (Ge and Ge), which are bare. What it costs to uncover a site isn't counted. In the equation, * marks a group on the surface.", "molecules": ["trichlorosilane"], "series": [{"series": "dissociative adsorption, as the reaction changes (crystal: Si; face: (001)-2×1; cover of the other sites: H; at neighbouring atoms of two dimers in one row (bare Ge and bare Ge))", "what_changes": "the reaction", "here": "SiHCl₃(g) → SiHCl₂* + Cl*"}, {"series": "dissociative adsorption, as the site's atoms change (reaction: SiHCl₃(g) → SiHCl₂* + Cl*; crystal: Si; face: (001)-2×1; cover of the other sites: H; site: neighbouring atoms of two dimers in one row)", "what_changes": "the site's atoms", "here": "at neighbouring atoms of two dimers in one row (bare Ge and bare Ge)"}, {"series": "dissociative adsorption, as the site changes (reaction: SiHCl₃(g) → SiHCl₂* + Cl*; crystal: Si; face: (001)-2×1; cover of the other sites: H; site's atoms: Ge and Ge)", "what_changes": "the site", "here": "at neighbouring atoms of two dimers in one row (bare Ge and bare Ge)"}], "method": {"slab": "The slab has 7 atomic layers, and was built at the bulk's r²SCAN+rVV10 lattice constants. Its lowest two layers are held, as is the underside's ending of H. The top's reconstruction and cover were chosen, and weren't tested against others. For this record DFT relaxed all but the 64 held atoms of the slab's 158 (Ge₂Si₁₁₀H₄₆), in a periodic cell of 15.37 by 15.37 Å at 90° (2.36 nm²) that is 27.5 Å high.", "dft": "Plane-wave PAW DFT in our DFT code, with a cutoff of 510 eV (around which the plane waves fade out), the single k-point (0.25, 0.25), Gaussian smearing of 0.02 eV and a dipole correction. Each gas is one molecule in a box, at the same cutoff. Structures were converged on r²SCAN+rVV10's own forces, to 0.03 eV/Å unless a doubt says otherwise, by our optimiser, in which a learned potential only chooses the next point. Each energy is then a single point with a search for lower electronic states, magnetic ones included. The values in HSE06-D3(BJ), rev-vdW-DF2 and RPBE are such single points on r²SCAN+rVV10's structures, and not those methods' own minima or saddles. RPBE has no dispersion term, so can put a state that dispersion binds, as it does a large adsorbed molecule, far too high.", "search": "Paths were searched with the potential PET-MAD (PET-MAD-S 1.6, learned from r²SCAN without spin), with D3(BJ) added. From 2 choices of reacting atoms it relaxed 112 poses with the bonds half made, tried to climb from 22 of them to saddles, and drove the bonds from 10 other starts, and found 10 paths, repeats included. DFT puts this surface lowest with opposed spins on its two bare atoms, but the potential knows no spin and searched on the closed shell's structure, so a radical's route could have been missed. 3 of the lowest paths were then tried in DFT. The record gives one that runs downhill from the gas if there is one, and otherwise the lowest, preferring those without side reactions. Each saddle has a negative curvature in DFT, and was followed down on both sides. A lower path, or another reaction altogether, may exist. Any barrier between the gas and the path's start wasn't searched for in DFT.", "zero_point_terms": "They are harmonic, from the vibrations of 14 atoms at and around the reacting bonds, with all the others held. Each is for r²SCAN+rVV10's own states, and needn't suit a method whose value is between others."}, "known_errors": ["This sort of step missed our check against measurements. Against 3 measured activation energies of hydrides' and HCl's sticking on Si(001) and Ge(001), with zero-point terms added and the lowest of our mechanisms for each, r²SCAN+rVV10 was off by 0.33 eV on average (98% of their mean size), and too low in each. On the same structures the error was 0.26 eV (77%) in HSE06-D3(BJ), 0.21 eV (62%) in rev-vdW-DF2, 0.19 eV (57%) in RPBE. An apparent activation energy of sticking is only a rough measure of the saddle's energy from the gas.", "In 94 random steps of this kind, a second search with two to four times the tries found a path more than 0.1 eV lower, or one with no barrier, in 6, where barriers averaged 1.0 eV. Six slower ones hadn't ended, and neither search can find a mechanism that wasn't among its routes.", "On our structures, mostly of non-metals, VASP's single points repeated 133 of r²SCAN+rVV10's barriers to 0.008 eV on average (1% of their mean size), and 159 reaction energies to 0.012 eV (1%). A finer k-mesh moved such values by under 0.01 eV on average (under 1%), and by 0.17 eV at most.", "Energies are electronic ones, extrapolated to no smearing, with no zero-point, thermal or entropy terms and no spin–orbit coupling. They hold for this slab and coverage, and the slab's size wasn't varied for this case."], "reacting_bonds": {"site_and_mechanism": "SiHCl₂ goes to a surface Ge atom and Cl to the other", "bonds_to_form": ["Si159–Ge11", "Cl160–Ge15"], "bonds_to_break": ["Si159–Cl160"]}, "outcome": "One saddle was found on the path.", "values": [{"quantity": "barrier", "definition": "The energy of the saddle less that of the adsorbed complex. The path itself starts 0.08 eV above the latter, and no barrier between those two was calculated.", "eV": {"r²SCAN+rVV10": 0.3, "HSE06-D3(BJ)": 0.28, "rev-vdW-DF2": 0.15, "RPBE": 0.28}, "agreement": "The slab's 3 methods with dispersion span 0.15 eV, or 50% of r²SCAN+rVV10's value.", "zero_point_term_to_add_eV": {"r²SCAN+rVV10": -0.02}}, {"quantity": "saddle's energy from the gas", "definition": "The energy of the saddle less that of the reactants apart. It's negative where the saddle lies below the gas's level.", "eV": {"r²SCAN+rVV10": -0.09, "HSE06-D3(BJ)": -0.3, "rev-vdW-DF2": -0.26, "RPBE": 0.53}, "agreement": "The slab's 3 methods with dispersion agree on the sign, and span 0.21 eV. RPBE, without dispersion, has the opposite sign to r²SCAN+rVV10.", "zero_point_term_to_add_eV": {"r²SCAN+rVV10": -0.01}}, {"quantity": "reverse barrier", "definition": "The energy of the saddle less that of the path's end.", "eV": {"r²SCAN+rVV10": 1.82, "HSE06-D3(BJ)": 1.91, "rev-vdW-DF2": 1.61, "RPBE": 1.65}, "agreement": "The slab's 3 methods with dispersion span 0.30 eV, or 16% of r²SCAN+rVV10's value.", "zero_point_term_to_add_eV": {"r²SCAN+rVV10": -0.03}}, {"quantity": "largest rise", "definition": "Each method's own largest rise from one state to a later one, between the reactants and the products, among the states that it calculated. In r²SCAN+rVV10 it's from the adsorbed complex to the saddle.", "eV": {"r²SCAN+rVV10": 0.3, "HSE06-D3(BJ)": 0.28, "rev-vdW-DF2": 0.15, "RPBE": 0.53}, "agreement": "The slab's 3 methods with dispersion span 0.15 eV, or 50% of r²SCAN+rVV10's value.", "zero_point_term_to_add_eV": {"r²SCAN+rVV10": -0.02}}, {"quantity": "adsorption energy", "definition": "The energy of the adsorbed complex less that of the reactants apart. It's negative where the gas binds, before it reacts. Only places near the reacting sites were searched.", "eV": {"r²SCAN+rVV10": -0.4, "HSE06-D3(BJ)": -0.57, "rev-vdW-DF2": -0.41, "RPBE": 0.25}, "agreement": "The slab's 3 methods with dispersion agree on the sign, and span 0.17 eV, or 42% of r²SCAN+rVV10's value. RPBE, without dispersion, has the opposite sign to r²SCAN+rVV10.", "zero_point_term_to_add_eV": {"r²SCAN+rVV10": 0.01}}, {"quantity": "reaction energy", "definition": "The energy of the path's end less that of the reactants apart. It's negative where the step releases energy. The product is the minimum in which this path ends, and may not be the lowest.", "eV": {"r²SCAN+rVV10": -1.92, "HSE06-D3(BJ)": -2.2, "rev-vdW-DF2": -1.87, "RPBE": -1.12}, "agreement": "The slab's 3 methods with dispersion agree on the sign, and span 0.33 eV, or 17% of r²SCAN+rVV10's value. RPBE, without dispersion, has the same sign as r²SCAN+rVV10.", "zero_point_term_to_add_eV": {"r²SCAN+rVV10": 0.01}}], "rate_constants": {"about": "log₁₀ of rates in s⁻¹ over one saddle at one site, by harmonic transition-state theory. Each takes its method's energies, and r²SCAN+rVV10's quantum vibrations of the atoms that the zero-point terms cover, with those under 50 cm⁻¹ raised to that. The spread is that of the methods with dispersion. It isn't the whole error, since tunnelling, other paths, anharmonic motion and the other atoms' entropy are left out. None is given where a barrier is too low for the theory, or from a molecule that the method binds by under 3kT. They haven't been checked against measurements, and aren't rates of growth or etching.", "tables": [{"of": "From the gas over the saddle. It's for a free site and an ideal gas at 1 Torr, and holds while adsorbed molecules mostly desorb again. None is given where they would mostly fill the site.", "rates": [{"celsius": 400, "log10_per_second": {"r²SCAN+rVV10": 1.4, "HSE06-D3(BJ)": 2.9, "rev-vdW-DF2": 2.6, "RPBE": -3.3}, "spread_in_decades": 1.5}, {"celsius": 600, "log10_per_second": {"r²SCAN+rVV10": 1.4, "HSE06-D3(BJ)": 2.6, "rev-vdW-DF2": 2.4, "RPBE": -2.2}, "spread_in_decades": 1.2}, {"celsius": 800, "log10_per_second": {"r²SCAN+rVV10": 1.5, "HSE06-D3(BJ)": 2.4, "rev-vdW-DF2": 2.3, "RPBE": -1.4}, "spread_in_decades": 0.9}, {"celsius": 1000, "log10_per_second": {"r²SCAN+rVV10": 1.5, "HSE06-D3(BJ)": 2.4, "rev-vdW-DF2": 2.2, "RPBE": -0.9}, "spread_in_decades": 0.9}]}, {"of": "From the adsorbed complex over the saddle. The molecule can desorb instead, so this doesn't rank gases by how readily they react.", "rates": [{"celsius": 400, "log10_per_second": {"r²SCAN+rVV10": 9.7, "HSE06-D3(BJ)": 9.9, "rev-vdW-DF2": 10.8, "RPBE": null}, "spread_in_decades": 1.1}, {"celsius": 600, "log10_per_second": {"r²SCAN+rVV10": 10.2, "HSE06-D3(BJ)": 10.3, "rev-vdW-DF2": 11.1, "RPBE": null}, "spread_in_decades": 0.9}, {"celsius": 800, "log10_per_second": {"r²SCAN+rVV10": 10.5, "HSE06-D3(BJ)": 10.6, "rev-vdW-DF2": 11.2, "RPBE": null}, "spread_in_decades": 0.7}, {"celsius": 1000, "log10_per_second": {"r²SCAN+rVV10": 10.7, "HSE06-D3(BJ)": 10.8, "rev-vdW-DF2": 11.3, "RPBE": null}, "spread_in_decades": 0.6}]}, {"of": "Backwards from the path's end over the saddle.", "rates": [{"celsius": 400, "log10_per_second": {"r²SCAN+rVV10": -1.0, "HSE06-D3(BJ)": -1.6, "rev-vdW-DF2": 0.6, "RPBE": 0.3}, "spread_in_decades": 2.2}, {"celsius": 600, "log10_per_second": {"r²SCAN+rVV10": 2.2, "HSE06-D3(BJ)": 1.7, "rev-vdW-DF2": 3.4, "RPBE": 3.2}, "spread_in_decades": 1.7}, {"celsius": 800, "log10_per_second": {"r²SCAN+rVV10": 4.1, "HSE06-D3(BJ)": 3.7, "rev-vdW-DF2": 5.1, "RPBE": 4.9}, "spread_in_decades": 1.4}, {"celsius": 1000, "log10_per_second": {"r²SCAN+rVV10": 5.5, "HSE06-D3(BJ)": 5.1, "rev-vdW-DF2": 6.3, "RPBE": 6.1}, "spread_in_decades": 1.2}]}]}, "states": {"about": "All of these are r²SCAN+rVV10's, unless a key names another method. An atom's number is its place in the cell, and a bonded neighbour is any atom within about 1.3 times the sum of the covalent radii, which at a saddle can be a mere contact. Energies count from the surface before the step, with any arriving gas far away. An imaginary wavenumber is from DFT's curvature along a direction that the optimiser's model gave, so its size is a lower limit. Stiff vibrations are the harmonic ones above 1300 cm⁻¹, of the atoms around the reacting bonds alone. Bader's charges are left out where their basins were doubtful, and on a slab with covalent bonds between like atoms, where their signs can mislead. Löwdin's are on another scale, and are too positive by the electrons that their orbitals miss, as their mean shows. Atoms' moments are Hirshfeld's. A slab's gap and edges are those of the whole thin slab at its k-points, surface states and underside included, so they aren't the material's own. Those points omit Γ, so they can overstate even the slab's gap, and serve only to compare states. Where a molecule has no bound empty level, its LUMO is a state of its box. The dipole is the whole cell's, and is positive where its positive end is on top.", "in_order": [{"state": "the surface before the step", "is": "a minimum", "stiff_vibrations_per_cm": [2158, 2161], "bonded_neighbours_Å": {"Ge11": "Si27 2.38, Si23 2.39, Si12 2.46", "Ge15": "Si27 2.38, Si31 2.39, Si16 2.45"}, "loewdin_charges_e": {"Ge11": -0.05, "Ge15": -0.05, "mean of all atoms": 0.04}, "moments_muB": {"cell": 0.0, "Ge15": -0.51, "Ge11": 0.51}, "gap_eV": {"r²SCAN+rVV10": 1.06, "HSE06-D3(BJ)": 1.41}, "band_edges_from_the_vacuum_eV": {"r²SCAN+rVV10": {"highest_filled": -5.12, "lowest_empty": -4.06}, "HSE06-D3(BJ)": {"highest_filled": -5.27, "lowest_empty": -3.87}}, "dipole_e_Å": 0.19}, {"state": "the arriving gas", "is": "a molecule of SiHCl₃", "lengths_Å": {"Si159–Cl160": 2.03}, "stiff_vibrations_per_cm": [2303], "bonded_neighbours_Å": {"Si159": "H163 1.47, Cl162 2.03, Cl160 2.03, Cl161 2.03", "Cl160": "Si159 2.03"}, "loewdin_charges_e": {"Si159": 1.09, "Cl160": -0.22, "mean of all atoms": 0.07}, "homo_lumo_gap_eV": {"r²SCAN+rVV10": 7.45, "HSE06-D3(BJ)": 8.21}}, {"state": "the adsorbed complex", "is": "a minimum off the path, the lowest that was found with the gas whole, which may lie at another site", "energy_eV": -0.4, "lengths_Å": {"Si159–Cl160": 2.03, "Si159–Ge11": 3.67, "Cl161–Ge11": 3.72}, "stiff_vibrations_per_cm": [2159, 2161, 2278], "bonded_neighbours_Å": {"Ge11": "Si27 2.38, Si23 2.38, Si12 2.45", "Si159": "H163 1.47, Cl162 2.03, Cl160 2.03, Cl161 2.04", "Cl160": "Si159 2.03", "Cl161": "Si159 2.04"}, "loewdin_charges_e": {"Ge11": -0.07, "Si159": 1.05, "Cl160": -0.2, "Cl161": -0.21, "mean of all atoms": 0.04}, "moments_muB": {"cell": 0.0, "Ge15": -0.48, "Ge11": 0.45}, "gap_eV": {"r²SCAN+rVV10": 0.99, "HSE06-D3(BJ)": 1.34}, "dipole_e_Å": 0.1}, {"state": "the path's start", "is": "a minimum", "energy_eV": -0.31, "lengths_Å": {"Si159–Ge11": 3.94, "Cl160–Ge15": 3.04, "Si159–Cl160": 2.06}}, {"state": "the saddle", "is": "a saddle", "energy_eV": -0.09, "lengths_Å": {"Si159–Ge11": 2.82, "Cl160–Ge15": 2.77, "Si159–Cl160": 2.14}, "angles_deg": {"Cl160–Si159–Ge11": 87, "Si159–Cl160–Ge15": 110}, "imaginary_wavenumber_per_cm": 74, "stiff_vibrations_per_cm": [2150, 2172, 2187], "bonded_neighbours_Å": {"Ge11": "Si27 2.41, Si23 2.44, Si12 2.48, Si159 2.82", "Ge15": "Si27 2.35, Si31 2.39, Si16 2.44, Cl160 2.77", "Si159": "H163 1.48, Cl161 2.05, Cl162 2.10, Cl160 2.14, Ge11 2.82", "Cl160": "Si159 2.14, Ge15 2.77"}, "loewdin_charges_e": {"Ge11": -0.2, "Ge15": 0.17, "Si159": 0.95, "Cl160": -0.16, "mean of all atoms": 0.04}, "gap_eV": {"r²SCAN+rVV10": 1.21, "HSE06-D3(BJ)": 1.6}, "dipole_e_Å": -0.19}, {"state": "the path's end", "is": "a minimum", "energy_eV": -1.92, "lengths_Å": {"Si159–Ge11": 2.38, "Cl160–Ge15": 2.2, "Si159–Cl160": 3.94}, "stiff_vibrations_per_cm": [2171, 2174, 2250], "bonded_neighbours_Å": {"Ge11": "Si159 2.38, Si27 2.39, Si23 2.39, Si12 2.45", "Ge15": "Cl160 2.20, Si31 2.39, Si27 2.39, Si16 2.45", "Si159": "H163 1.48, Cl162 2.05, Cl161 2.06, Ge11 2.38", "Cl160": "Ge15 2.20"}, "loewdin_charges_e": {"Ge11": -0.13, "Ge15": 0.24, "Si159": 0.83, "Cl160": -0.28, "mean of all atoms": 0.04}, "gap_eV": {"r²SCAN+rVV10": 1.98, "HSE06-D3(BJ)": 2.43}, "dipole_e_Å": -0.16}]}, "structures": {"about": "Positions in Å of the reacting groups and the atoms that hold them, with the vacuum along +z. The slab is periodic in its plane, so two bonded atoms may be printed a cell apart. The minima and saddles are r²SCAN+rVV10's.", "the path's start": "Ge11 8.28 7.64 15.38; Si12 10.77 7.67 15.03; Ge15 8.49 11.46 14.63; Si16 10.91 11.52 14.95; Si23 7.81 5.82 13.81; Si27 7.76 9.39 13.79; Si31 7.76 13.52 13.73; Si159 6.32 9.94 17.90; Cl160 8.02 11.06 17.61; Cl161 6.77 8.31 19.00; Cl162 5.02 11.09 18.95; H163 5.75 9.60 16.59", "the saddle": "Ge11 8.34 7.74 15.26; Si12 10.81 7.69 15.02; Ge15 8.49 11.45 14.68; Si16 10.92 11.51 14.95; Si23 7.80 5.83 13.83; Si27 7.79 9.45 13.66; Si31 7.74 13.53 13.78; Si159 6.66 8.90 17.21; Cl160 8.01 10.55 17.25; Cl161 7.20 7.34 18.43; Cl162 5.19 9.77 18.43; H163 5.83 8.80 15.98", "the path's end": "Ge11 8.39 7.67 15.03; Si12 10.84 7.68 15.01; Ge15 8.43 11.55 14.95; Si16 10.88 11.53 14.99; Si23 7.79 5.73 13.76; Si27 7.77 9.58 13.74; Si31 7.78 13.51 13.75; Si159 7.30 7.64 17.15; Cl160 7.66 11.56 17.00; Cl161 6.03 6.02 17.20; Cl162 8.67 7.46 18.66; H163 6.46 8.82 17.42"}, "run_times": ["relaxations with the learned potential PET-MAD and D3(BJ) (158 atoms): 22 s on 8 vCPUs (Intel Xeon).", "r²SCAN+rVV10 relaxation in our DFT code, with the learned potential PET-MAD choosing the steps, 7 runs (158 to 163 atoms): 63 to 329 s each on 16 vCPUs (AMD EPYC).", "r²SCAN+rVV10 single point in our DFT code, with a search for lower electronic states, 10 runs (158 to 163 atoms): 145 to 378 s each on 16 vCPUs (AMD EPYC, Intel Xeon).", "search for the step's paths with the learned potential PET-MAD and D3(BJ) (163 atoms): 2,269 s on 16 vCPUs (Intel Xeon).", "r²SCAN+rVV10 relaxation of a molecule in our DFT code, with the learned potential PET-MAD choosing the steps (5 atoms): 15 s on 8 vCPUs (AMD EPYC).", "r²SCAN+rVV10 single point of a molecule in our DFT code, with a search for lower electronic states (5 atoms): 18 s on 8 vCPUs (AMD EPYC).", "r²SCAN+rVV10 search for saddles and their ends in our DFT code, with the learned potential PET-MAD choosing the steps (163 atoms): 1,992 s on 16 vCPUs (AMD EPYC).", "rev-vdW-DF2 single point of a molecule in our DFT code, with a search for lower electronic states (5 atoms): 12 s on 8 vCPUs (AMD EPYC).", "RPBE single point of a molecule in our DFT code, with a search for lower electronic states (5 atoms): 7 s on 8 vCPUs (AMD EPYC).", "HSE06-D3(BJ) single point of a molecule in our DFT code, with a search for lower electronic states (5 atoms): 16 s on 8 vCPUs (AMD EPYC).", "rev-vdW-DF2 single point in our DFT code, with a search for lower electronic states (158 atoms): 190 s on 16 vCPUs (AMD EPYC).", "RPBE single point in our DFT code, with a search for lower electronic states (158 atoms): 163 s on 16 vCPUs (AMD EPYC).", "HSE06-D3(BJ) single point in our DFT code, with a search for lower electronic states (158 atoms): 21 s on one H200.", "rev-vdW-DF2 single points on 3 structures in our DFT code, with a search for lower electronic states (163 atoms): 446 s on 16 vCPUs (AMD EPYC).", "RPBE single points on 3 structures in our DFT code, with a search for lower electronic states (163 atoms): 322 s on 16 vCPUs (AMD EPYC).", "HSE06-D3(BJ) single points on 3 structures in our DFT code, with a search for lower electronic states (163 atoms): 86 s on one H200.", "r²SCAN+rVV10 force constants by finite differences in our DFT code, 4 runs (158 to 163 atoms): 1,214 to 4,233 s each on 16 vCPUs (AMD EPYC).", "r²SCAN+rVV10 force constants by finite differences in our DFT code (5 atoms): 65 s on 8 vCPUs (AMD EPYC)."]}